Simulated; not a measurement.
{"formula": "SrBi6O4(PO4)4", "space_group": "P-1", "property": "point defect", "of": {"defect": "O vacancy", "site": ["O", "2i", 0.3226, 0.9057, 0.9011]}, "method": {"name": "DD-RSH-CAM supercell at one k-point, with the atoms held where r²SCAN left them after a search in PBEsol, and corrected for its size", "program": "VASP 6.6.1, with our DFT code for the band gap and the permittivities, and pydefect 0.10.1 for the correction", "known_error": "Seven anion vacancies' levels were 0.2 eV from measured ones on average."}, "notes": ["In our tests on nine oxides of Zn, Cd or main-group metals, DD-RSH-CAM's gap was always wider than the measured one, by 0.7 eV on average. So this gap may be too wide, and levels may lie nearer one edge or both than is given.", "The remaining notes are on the crystal's structure and ground state.", "With spin–orbit coupling a gap in r²SCAN is usually too narrow, so it needn't be nearer the real one than the gap without."], "caution": "Some of these results are doubtful; see the notes after them.", "values": {"host_band_gap_eV": 6.05, "stable_charges": null, "transition_levels": [{"charges": "+2/0", "above_valence_band_eV": 3.23, "below_conduction_band_eV": 2.81}, {"charges": "0/-2", "above_valence_band_eV": null, "below_conduction_band_eV": null}]}, "structure": {"cell": {"a": 6.979, "b": 7.625, "c": 9.215, "alpha": 107.25, "beta": 93.22, "gamma": 112.18}, "sites": [["Sr", "1a", 0, 0, 0], ["Bi", "2i", 0.1941, 0.6954, 0.6731], ["Bi", "2i", 0.3322, 0.1262, 0.5102], ["Bi", "2i", 0.4352, 0.7892, 0.0837], ["P", "2i", 0.0475, 0.2684, 0.7581], ["P", "2i", 0.3456, 0.3982, 0.2576], ["O", "2i", 0.0477, 0.7891, 0.4142], ["O", "2i", 0.1228, 0.8269, 0.1556], ["O", "2i", 0.1288, 0.261, 0.2782], ["O", "2i", 0.1493, 0.5005, 0.8333], ["O", "2i", 0.2123, 0.1779, 0.76], ["O", "2i", 0.3226, 0.9057, 0.9011], ["O", "2i", 0.353, 0.3261, 0.0844], ["O", "2i", 0.3737, 0.6196, 0.314], ["O", "2i", 0.4449, 0.9702, 0.6343], ["O", "2i", 0.4805, 0.6218, 0.6457]], "relaxed_in": "r²SCAN", "starting_structure": "a measured one from the Crystallography Open Database"}, "ground_state": {"method": "r²SCAN", "program": "our DFT code", "energy_above_hull_meV_per_atom": 0, "magnetic_order": "none"}, "notes_on_the_results": {"notes": ["Charges from +2 to −2 were calculated, in a supercell of 93 atoms whose images lie 10.1 Å apart. There, at one mean-value k-point, away from Γ, VASP relaxed 13 defect structures with PBEsol, and then, with r²SCAN, the best at each charge that the defect held. A relaxation stops, often at its first step in the second functional, once it is predicted to gain under 4 meV more in the first or 8 meV in the second, and that gain is counted. One that runs out of steps may have up to 50 meV left. The size correction (after Kumagai and Oba) uses a static permittivity of 17 to 58 by axis. Of three sites it is on the one that is lowest at a charge of +2, by 0.92 and 1.73 eV in PBEsol. Its other charges were started only there, and on another site its levels may differ. Of the ten sites that O has, only three were calculated.", "VASP then ran DD-RSH-CAM on five of the defect's structures and on the perfect cell, with the atoms held. Those are the states that were stable in r²SCAN or might become so, and the hybrid hasn't tested any other charge. The valence-band top is the perfect cell's highest level, moved by r²SCAN's step from its k-point to the true top, and the gap of 6.0 eV is DD-RSH-CAM's by our DFT code. These values leave out spin–orbit coupling, which narrows the ground state's gap by 0.55 eV. DD-RSH-CAM's share of exact exchange falls from 100% at short range to 24% at long range, which is the inverse of the crystal's electronic permittivity, and is half way between at 0.4 Å.", "The study in r²SCAN has these doubts. At a charge of −2, but for the move of the conduction-band bottom to HSE06's, electrons are bound hardly more deeply than in the perfect crystal, if at all, and may lie on the host. So that charge isn't counted. Whether a charge more negative than 0 is stable isn't known, since that turns on an energy that this method can't give. The hybrid ran only on its structures, so a level beside a charge of −2 isn't settled here either.", "As the Fermi level rises through the gap, the defect's charge seems to go from +2 to 0, then −2. (+2/0) lies 3.23 eV above the valence-band top and 2.81 eV below the conduction-band bottom. It takes more than one electron at once, but there the charge +1 lies 0.05 eV higher, so near that a negative U isn't shown. (0/−2) isn't settled, and came out 5.00 eV above the valence-band top and 1.05 eV below the conduction-band bottom. It takes more than one electron at once (negative U), and there the charge −1 lies 0.17 eV higher.", "Counting from the valence-band top, the study from r²SCAN's energies, in HSE06's gap of 4.9 eV, has (+2/0) at 2.65 eV; (0/−2) at 4.28 eV. That puts (+2/0) 2.28 eV and (0/−2) 0.65 eV below HSE06's conduction-band bottom. Not all of that study's levels are settled.", "At a charge of +2, its 3 nearest Bi (at first 2.12 to 2.35 Å away) move about 0.45 Å outwards. At a charge of 0, its 3 nearest Bi (at first 2.12 to 2.35 Å away) move by up to 0.3 Å outwards and 0.3 Å inwards. At a charge of −2, its 3 nearest Bi (at first 2.12 to 2.35 Å away) move by up to 0.1 Å outwards and 0.3 Å inwards.", "At a charge of −2, DD-RSH-CAM leaves a force of 0.8 eV/Å, net of any in the perfect cell, on an atom, so that state might gain up to some tenths of an eV by relaxing.", "The remaining notes are on the crystal's structure and ground state.", "Without spin–orbit coupling, a wide gap in r²SCAN of an oxide of Bi is typically within about 10% of the measured edge of absorption."]}, "run_times": {"this_property": ["Our DFT code, r²SCAN DFPT permittivity and Born charges with their ground state (31 atoms, 24 k-points, further k-points of its own for the field's response): 35 s on 16 vCPUs (AMD EPYC).", "Our DFT code, RPA@r²SCAN dielectric matrix at one q-point with its ground state (31 atoms, 2 k-points, 1,776 empty bands, 150 eV screening cutoff): 73 s on 16 vCPUs (AMD EPYC).", "Our DFT code, DD-RSH-CAM single point (31 atoms, 18 k-points): 2.6 min on 16 vCPUs (AMD EPYC).", "Our DFT code, DD-RSH-CAM's screened stand-in single point with band energies (31 atoms, 18 k-points, bands at 4 k-points): 3.8 min on 16 vCPUs (AMD EPYC).", "Our DFT code, r²SCAN single point (31 atoms, 24 k-points): 7 s on 16 vCPUs (AMD EPYC).", "Our DFT code, HSE06 single point with band energies (31 atoms, 18 k-points, bands at 4 k-points): 3.6 min on 16 vCPUs (AMD EPYC).", "Our DFT code, r²SCAN single point with band energies (31 atoms, 60 k-points, bands at 4 k-points): 19 s on 16 vCPUs (AMD EPYC).", "Our DFT code, r²SCAN DFPT Γ-point phonons, permittivity and Born charges with their ground state (31 atoms, 24 k-points, further k-points of its own for the field's response): 2.0 min on 16 vCPUs (AMD EPYC).", "pydefect, finite-size charge corrections, 19 runs: 2 to 5 s each on 4 vCPUs (AMD EPYC), summing to 60 s.", "Its runs, timed or not, include those on the perfect crystal, and the semilocal search for the defect's structures."]}}